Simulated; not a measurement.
{"formula": "RbPbBr3", "space_group": "Cmcm", "property": "effective masses", "method": {"name": "r²SCAN+rVV10 without spin–orbit coupling or phonons, as the bare bands' conductivity masses, averaged over each edge's carriers at 300 K", "program": "The DFT code and BoltzTraP2 26.3.1", "known_error": "Without spin–orbit coupling, masses in compounds of Tl, Pb, Bi, Po or At can be far off, and in our tests on two lead chalcogenides were about four times the measured ones or more."}, "notes": ["A carrier's mass is the harmonic mean over directions.", "The distance to the next band is the least at one k-point, among the states within 0.1 eV of the edge.", "Spin–orbit coupling on its heavy atoms can change the masses markedly.", "Coordinates of k are in the reciprocal axes of the conventional cell.", "The remaining notes are on the crystal's structure and ground state.", "Without spin–orbit coupling, the gap in r²SCAN+rVV10 of a halide of Tl or Pb is typically about 10% too narrow.", "With spin–orbit coupling a gap in r²SCAN+rVV10 is usually too narrow, so it needn't be nearer the real one than the gap without."], "structure": {"cell": {"a": 4.418, "b": 14.231, "c": 11.259}, "sites": [["Rb", "4c", 0, 0.25, 0.25], ["Pb", "4a", 0, 0, 0], ["Br", "4c", 0, 0.9318, 0.25], ["Br", "8f", 0, 0.3583, 0.5514]], "relaxed_in": "r²SCAN+rVV10", "starting_structure": "a calculated one from the Materials Project"}, "values": {"electron_mass_mₑ": 0.6, "electron_masses_by_direction_mₑ": {"along a": 0.33, "along c": 0.81, "along b": 1.3}, "electron_density_of_states_mass_mₑ": 1.0, "effective_density_of_conduction_states_at_300_K_per_cm3": 2.5e+19, "conduction_bottom_at": "zone-boundary point k = (0, 1, 0)", "distance_to_the_next_conduction_band_eV": 0.0, "hole_mass_mₑ": 0.73, "hole_masses_by_direction_mₑ": {"along c": 0.45, "along b": 1.0, "along a": 1.1}, "hole_density_of_states_mass_mₑ": 1.2, "effective_density_of_valence_states_at_300_K_per_cm3": 3.3e+19, "valence_top_at": "near k = (0.27, 0, 0)", "distance_to_the_next_valence_band_eV": 0.39}, "ground_state": {"method": "r²SCAN+rVV10", "program": "dft", "energy_above_hull_meV_per_atom": 8, "magnetic_order": "none"}, "run_times": {"this_property": ["r²SCAN+rVV10 single point with band energies, 5 runs (10 atoms, 24 k-points): from 8 s (bands at 40 k-points) to 26 s (bands at 320 k-points) on 16 vCPUs (Intel Xeon), summing to 93 s.", "r²SCAN+rVV10 single point with band energies (10 atoms, 24 k-points, bands at 1 k-point): 15 s on 4 vCPUs (Intel Xeon).", "BoltzTraP2, band interpolation and Boltzmann transport (10 atoms, 4 bands, 477 irreducible k-points): 8 s on 4 vCPUs (AMD EPYC).", "Together these used 26 vCPU-minutes."]}}